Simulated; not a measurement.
{"formula": "GaV4S8", "space_group": "F-43m", "property": "the elastic constants, and the bulk, shear and Young's moduli", "method": {"name": "small strains, starting from the crystal as relaxed in SCAN", "program": "VASP 6.6.1", "run_in": "SCAN", "as_run": ["VASP strained the relaxed crystal, in SCAN."], "in_general": "The cell is strained slightly along each independent direction, its atoms are relaxed, and the elastic constants are read from the stresses, in the ground state's own method and magnetic order. The moduli are Hill's means for a dense polycrystal at 0 K. They say how a perfect crystal gives at first, and nothing of when it yields or breaks. Our DFT code, VASP or ABINIT gives the forces and stresses, and our own scripts fit the constants to them. Outside our DFT code they also relax the atoms, and they correct VASP's stress for its cutoff.", "caveats": ["The ground state's runs didn't search the filling of the open d or f shell, so a state of lower energy, perhaps with a gap, may have been missed."]}, "notes": ["VASP strained the relaxed crystal, in SCAN."], "structure": {"cell": {"a": 9.682}, "sites": [["Ga", "4a", 0, 0, 0], ["V", "16e", 0.3943, 0.3943, 0.3943], ["S", "16e", 0.1358, 0.1358, 0.1358], ["S", "16e", 0.6289, 0.6289, 0.6289]], "relaxed_in": "SCAN", "starting_structure": "a measured one from the Crystallography Open Database"}, "values": {"bulk_modulus_in_GPa": 80, "shear_modulus_in_GPa": 50, "Young's_modulus_in_GPa": 124}, "notes_on_the_results": {"notes": ["Elastic constants in GPa (atoms relaxed under strains of about 2%): C₁₁ = 138, C₁₂ = 51.8, C₄₄ = 54.8.", "A polycrystal, by Hill's mean: bulk modulus 80.4 GPa, shear modulus 49.7 GPa, Young's modulus 124 GPa, Poisson's ratio 0.24."]}, "run_times": {"this_calculation": ["The learned potential PET-OMat, finite-difference Hessian to precondition DFT's relaxation, 3 runs (13 atoms): 11 to 17 s each on 4 vCPUs (Intel Xeon), summing to 40 s.", "VASP, SCAN relaxation in a fixed cell for the elastic constants, 2 runs (13 atoms, 9×9×9 k-mesh, spin-polarised, 7 steps): 72 min to 2.4 h each on 32 vCPUs.", "VASP, SCAN relaxation in a fixed cell for the elastic constants (13 atoms, 9×9×9 k-mesh, spin-polarised, 2 steps): 2.3 h on 16 vCPUs (Intel Xeon).", "Together these used 152 vCPU-hours."]}}